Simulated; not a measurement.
{"formula": "SbCl2F5", "space_group": "P-1", "property": "Mössbauer parameters", "of": {"nucleus": "121Sb"}, "method": {"name": "r²SCAN+rVV10", "program": "dft", "known_error": "In our tests its isomer shifts missed 16 measured ones by 0.5 mm/s on average, and its quadrupole couplings missed 83 measured ones of various elements, three of them Sb's, by 10% in the median."}, "notes": ["The parameters are for atoms at rest. Velocities are for the γ ray of 37.13 keV. The coupling is eQVzz, for the ground level's tabulated quadrupole moment Q of −543 mb (Stone, IAEA, INDC(NDS)-0833, 2021).", "The isomer shift is against InSb, from the density at the nucleus by a straight line that is fitted to the measured shifts of 16 sites. In our tests that line put InSb itself at +0.47 mm/s, and not at zero. How well it ranks similar crystals hasn't been tested.", "Spin–orbit coupling is left out, which can move the gradients at and beside Sb. In our tests it moved some heavy elements' by next to nothing, and Bi's in Bi₂Se₃ by over half.", "The remaining notes are on the crystal's structure and ground state.", "The gap of a halide in r²SCAN+rVV10 is typically 25 to 35% too narrow, by our tests."], "values": {"sites": {"Sb": {"isomer_shift_mm_per_s": 8.97, "quadrupole_coupling_mm_per_s": -15.69, "Vzz_1e21_V_per_m2": 35.8, "asymmetry": 0.07, "Vzz_axis": "along a (towards a neighbouring F)"}}}, "structure": {"cell": {"a": 4.041, "b": 6.315, "c": 6.211, "alpha": 99.54, "beta": 89.97, "gamma": 85.64}, "sites": [["Sb", "1a", 0, 0, 0], ["Cl", "2i", 0.3997, 0.5339, 0.3619], ["F", "1d", 0.5, 0, 0], ["F", "2i", 0.0347, 0.7114, 0.0296], ["F", "2i", 0.0099, 0.9233, 0.6992]], "relaxed_in": "r²SCAN+rVV10", "starting_structure": "a calculated one from the Alexandria database"}, "ground_state": {"method": "r²SCAN+rVV10", "program": "dft", "energy_above_hull_meV_per_atom": 40, "magnetic_order": "none"}, "notes_on_the_results": {"notes": ["By Löwdin's projections, Sb's valence shell holds 0.89 s and 1.43 p electrons, of which the p orbital along the axis of Vzz holds 0.47 electrons, and the two across it 0.48 each on average. These counts move charge from anions to cations, so they compare only between sites with like neighbours, and to about 0.03 electron. In our tests an imbalance of under 0.2 electron followed the gradient poorly. In a few test crystals an s electron was worth about −19 mm/s of shift, and a p electron +1."]}, "run_times": {"this_property": ["r²SCAN+rVV10 single point with electric field gradients (8 atoms, 240 k-points): 8 s on 16 vCPUs (Intel Xeon).", "r²SCAN+rVV10 single point (8 atoms, 240 k-points): 14 s on 16 vCPUs (Intel Xeon).", "Together these used 5.9 vCPU-minutes."]}}